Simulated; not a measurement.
{"formula": "V3O6(AsO4)", "space_group": "P-4m2", "property": "Pockels effect", "method": {"name": "r²SCAN perturbation theory for χ⁽²⁾, the Raman tensors and the Born charges, and r²SCAN+rVV10 finite displacements for the vibrations at Γ, in a clamped cell at 0 K and at low optical frequency", "program": "The DFT code, with our own scripts for combining those by Veithen, Gonze and Ghosez's formula", "known_error": "In our tests of χ⁽²⁾, from which the electrons' part follows, on 17 crystals with gaps over 1.5 eV in r²SCAN, a main entry was typically 15% from the one measured with infrared light and at worst 3 times it, in NaNO₂, and small entries were far rougher."}, "notes": ["The electrons' response keeps r²SCAN's own gap, which is about 1.9 eV on its k-mesh, though a mesh can miss the band edges. The electrons' part of r doesn't rest on the vibrations, and is given for its own best directions.", "The remaining notes are on the crystal's structure and ground state.", "The gap in r²SCAN+rVV10 is typically 20 to 30% too narrow, by our tests."], "structure": {"cell": {"a": 6.43, "c": 4.169}, "sites": [["V", "1a", 0, 0, 0], ["V", "2g", 0, 0.5, 0.1358], ["As", "1b", 0.5, 0.5, 0], ["O", "2g", 0, 0.5, 0.7573], ["O", "4j", 0.2169, 0, 0.7646], ["O", "4k", 0.2869, 0.5, 0.2358]], "relaxed_in": "r²SCAN+rVV10", "starting_structure": "a calculated one, made by putting other elements into a structure from the Materials Project or the Crystallography Open Database and relaxing it with the learned potential PET-OMat"}, "values": {"largest_r_pm_per_V": null, "largest_n3r_pm_per_V": null, "largest_n3r_over_the_permittivity_along_the_field_pm_per_V": null, "largest_electrons_part_pm_per_V": 0.75, "refractive_indices_for_light_polarised": {"across c": 2.392, "along c": 1.821}}, "ground_state": {"method": "r²SCAN+rVV10", "program": "dft", "energy_above_hull_meV_per_atom": 22, "magnetic_order": "none"}, "notes_on_the_results": {"notes": ["No r is given. A vibration at Γ is imaginary, at 66i cm⁻¹, so in r²SCAN+rVV10 the crystal would distort, unless zero-point motion or heat holds it. The ions' response is given only at a minimum. That vibration's kinetic energy is 100% O. Moving the atoms along the vibration at 66i cm⁻¹ would lower the space group to P-4."]}, "run_times": {"this_property": ["r²SCAN DFPT Raman tensors and χ⁽²⁾ with their ground state (14 atoms, 96 k-points, further k-points of its own for the field's response): 50 s on 16 vCPUs (AMD EPYC).", "r²SCAN+rVV10 finite-difference Γ-point phonons with their ground state (14 atoms, 90 k-points): 39 s on 16 vCPUs (AMD EPYC).", "r²SCAN DFPT permittivity and Born charges with their ground state (14 atoms, 90 k-points, further k-points of its own for the field's response): 14 s on 16 vCPUs (AMD EPYC).", "Together these used 27 vCPU-minutes."]}}